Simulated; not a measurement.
{"material": "amorphous Sb₆Se₉₄", "nominal_atomic_percent": {"Sb": 6.0, "Se": 94.0}, "how_its_cells_were_made": "A learned potential (a NEP) cooled 6 melts of about 100 atoms (starting temperature 1200 K) at 0.7 K/ps, under 0.3 GPa, and another, PET-MAD, annealed them. VASP, in r²SCAN+rVV10 without spin, then relaxed each glass's atoms and volume at 0 K. The melts were cooled under a load, which was chosen to bring six trial glasses near their measured densities. So fast a quench leaves more disorder than a real glass has, and the composition may really crystallise or unmix.", "cell": "Number 3 of 6. One cell's values scatter about the glass's.", "atoms_in_the_cell": {"Sb": 6, "Se": 94}, "structure": {"method": "A learned potential's quench, last relaxed in r²SCAN+rVV10 by our DFT code.", "cubic_cell_side_angstrom": 14.496, "positions_angstrom": {"Sb": [[1.08, 9.4, 11.8], [4.72, 6.96, 4.38], [4.18, 7.02, 13.97], [13.07, 6.23, 11.58], [7.72, 9.62, 5.03], [10.85, 3.37, 12.78]], "Se": [[13.38, 4.7, 2.14], [6.85, 1.94, 13.33], [9.46, 8.07, 1.25], [1.44, 3.53, 0.43], [6.22, 4.64, 8.47], [2.01, 1.25, 0.78], [0.34, 9.96, 8.05], [8.4, 13.45, 5.39], [11.79, 13.66, 10.1], [5.44, 13.9, 7.3], [13.1, 14.47, 6.71], [9.31, 10.79, 10.19], [10.24, 13.42, 3.86], [14.28, 2.89, 5.35], [1.26, 3.62, 12.6], [4.33, 4.88, 6.03], [7.74, 8.0, 8.27], [12.98, 14.09, 1.06], [5.18, 13.11, 12.37], [6.0, 8.83, 6.85], [8.25, 11.43, 1.29], [9.0, 5.61, 10.8], [5.02, 12.4, 9.11], [1.83, 0.76, 9.11], [13.24, 2.55, 9.95], [12.81, 3.79, 6.92], [11.63, 8.07, 2.32], [8.01, 1.78, 3.72], [13.79, 12.01, 4.56], [3.56, 4.32, 12.05], [2.88, 5.46, 10.07], [4.31, 11.49, 5.21], [8.5, 14.13, 11.39], [0.64, 8.13, 9.44], [2.01, 0.06, 11.33], [13.84, 8.22, 4.92], [2.55, 7.89, 5.49], [7.73, 0.34, 0.33], [3.94, 9.28, 2.51], [4.3, 1.9, 3.24], [11.01, 2.25, 0.84], [2.36, 12.42, 0.02], [10.02, 0.34, 14.37], [10.82, 2.91, 5.89], [0.43, 13.05, 6.45], [4.46, 7.21, 9.95], [0.98, 2.98, 9.39], [13.46, 11.77, 0.67], [11.01, 4.49, 10.11], [4.68, 12.8, 0.14], [11.72, 9.01, 5.4], [8.93, 6.07, 5.69], [0.42, 4.64, 3.93], [5.87, 3.5, 0.28], [7.4, 3.95, 10.51], [4.18, 0.72, 12.0], [6.58, 1.12, 8.35], [7.67, 5.55, 3.73], [2.35, 5.93, 6.84], [11.73, 9.58, 7.7], [3.85, 8.67, 11.71], [14.33, 7.83, 13.34], [2.2, 7.73, 1.85], [11.58, 5.86, 3.11], [10.01, 11.32, 2.91], [0.35, 0.41, 2.21], [2.09, 10.14, 14.22], [7.6, 9.19, 10.29], [2.61, 10.43, 7.54], [11.45, 7.36, 8.56], [6.09, 2.36, 4.79], [2.95, 0.58, 4.62], [8.87, 3.86, 2.67], [9.67, 8.77, 13.59], [7.34, 5.33, 0.24], [3.01, 12.85, 3.82], [10.19, 0.9, 10.33], [9.07, 4.04, 6.89], [6.11, 11.09, 3.62], [3.37, 5.75, 2.41], [11.39, 8.11, 10.79], [6.53, 6.59, 12.91], [11.52, 13.16, 7.84], [9.18, 11.22, 13.7], [12.61, 11.42, 13.02], [8.13, 12.74, 9.53], [2.7, 12.14, 9.22], [13.16, 2.12, 12.33], [5.58, 8.72, 0.85], [11.8, 5.59, 13.73], [4.88, 2.76, 8.8], [14.26, 11.7, 11.4], [0.4, 10.17, 3.84], [8.76, 11.49, 6.57]]}}, "density": {"method": "The volume that VASP's r²SCAN+rVV10 gave after the learned potential's quench.", "known_error": "It was about 4% under the measured density in 32 chalcogenide glasses and films.", "g_per_cm3": 4.44}, "thermal_conductivity": {"method": "Calculated by the harmonic theory of Allen and Feldman, in r²SCAN+rVV10 without spin, by our plane-wave PAW DFT code. That relaxed the cell's atoms again at its volume, to 0.003 eV/Å, and found its force constants by perturbation theory, at 300 eV and Γ. They were interpolated to 4×4×4 wavevectors. The long-ranged forces of the Born charges are left out in this cell, where the filled and empty levels at that k-point, which may be a defect's, lie within 0.5 eV, and the levels there are smeared by 0.05 eV. A mode's diffusivity sums its couplings to the others by the heat flux, and we gave that sum's delta function a Gaussian's standard deviation of 0.34 meV, which is four spacings of the lower half of the modes. The modes have Bose–Einstein statistics, and the structure is frozen at every temperature. Anharmonicity, the long free paths of sound waves, any electrons' heat and a film's interfaces are left out.", "known_error": "It usually reads low, and it failed its check on changes. For about 35 chalcogenide glasses and films at room temperature, it gave a median of about 0.75 of the measured value, and 0.6 to 1.15 for eight in ten. Most bulk selenides read about 0.7, as did Ge₂Sb₂Te₅, the best-measured film, while one laboratory's films and two Te-rich glasses mostly read high. It followed the changes among bulk Ge–Ga–Se glasses, but among like tellurides it did worse than assuming none. Other temperatures are unchecked, and many such glasses soften or crystallise below 600 K.", "at_300_k_w_per_m_k": 0.141, "along_x_y_and_z_at_300_k_w_per_m_k": [0.14, 0.151, 0.131], "by_temperature_w_per_m_k": {"100 K": 0.131, "150 K": 0.137, "200 K": 0.139, "250 K": 0.14, "300 K": 0.141, "400 K": 0.141, "500 K": 0.142, "600 K": 0.142}}, "run_times": ["r²SCAN+rVV10 relaxation, perturbation theory and Allen–Feldman sums in our DFT code (100 atoms): 1,029 s on 16 vCPUs (AMD EPYC)."]}